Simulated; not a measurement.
{"formula": "Mg30FeSnO32", "space_group": "P4/mmm", "property": "electric field gradients and quadrupole couplings", "method": {"name": "r²SCAN+U (U = 2.5 eV on Fe)", "program": "dft", "known_error": "In our tests on 74 crystals, none a known magnet or with a U, 83 quadrupole couplings lay typically 10% from the measured ones, but small ones can be far off, and in four salts with nearly degenerate d orbitals Fe's Mössbauer splittings were mostly 1.6 to 3 times too large."}, "notes": ["The gradients are for atoms at rest. Vzz is the tensor's principal value of largest size. A coupling is the size of eQVzz/h, for the isotope's tabulated quadrupole moment Q (Stone, IAEA, INDC(NDS)-0833, 2021). A site's number counts its element's sites in the structure's order.", "Spin–orbit coupling is left out, which can move the gradients at and beside Sn. In our tests it moved some heavy elements' by next to nothing, and Bi's in Bi₂Se₃ by over half.", "The gradients are those of the magnetic state, whose order, uneven filling of the orbitals or slight distortion can give a site a gradient or an asymmetry that the structure's symmetry forbids. Where it makes a site's atoms differ, the largest is given. An NQR line leaves out the hyperfine field of that order, which would split it.", "The remaining notes are on the crystal's structure and ground state.", "In our tests on oxides, the gap in r²SCAN with a U missed measured ones by 0.5 eV on average, and was about as often too wide as too narrow.", "r²SCAN+U can choose the wrong magnetic order, or give one to a crystal that really has none."], "caution": "Some of these results are doubtful; see the notes after them.", "structure": {"cell": {"a": 8.515, "c": 8.487}, "sites": [["Mg", "1a", 0, 0, 0], ["Mg", "1b", 0, 0, 0.5], ["Mg", "2e", 0, 0.5, 0.5], ["Mg", "2f", 0, 0.5, 0], ["Mg", "4j", 0.25, 0.25, 0], ["Mg", "4k", 0.2455, 0.2455, 0.5], ["Mg", "8s", 0.2492, 0, 0.2492], ["Mg", "8t", 0.2438, 0.5, 0.2457], ["Fe", "1c", 0.5, 0.5, 0], ["Sn", "1d", 0.5, 0.5, 0.5], ["O", "2g", 0, 0, 0.2495], ["O", "2h", 0.5, 0.5, 0.2304], ["O", "4i", 0, 0.5, 0.2479], ["O", "4l", 0.2482, 0, 0], ["O", "4m", 0.2465, 0, 0.5], ["O", "4n", 0.2396, 0.5, 0], ["O", "4o", 0.2297, 0.5, 0.5], ["O", "8r", 0.2506, 0.2506, 0.2503]], "relaxed_in": "r²SCAN+U (U = 2.5 eV on Fe)", "starting_structure": "a calculated one from the Materials Project"}, "values": {"sites": {"Mg1": {"Vzz_1e21_V_per_m2": 0.093, "asymmetry": 0.0, "Vzz_axis": "along c (towards a neighbouring O)", "isotope": "25Mg", "quadrupole_coupling_size_MHz": 0.445, "highest_NQR_line_MHz": 0.134}, "Mg2": {"Vzz_1e21_V_per_m2": 0.35, "asymmetry": 0.0, "Vzz_axis": "along c (towards a neighbouring O)", "isotope": "25Mg", "quadrupole_coupling_size_MHz": 1.69, "highest_NQR_line_MHz": 0.507}, "Mg3": {"Vzz_1e21_V_per_m2": -2.65, "asymmetry": 0.12, "Vzz_axis": "at right angles to c (towards a neighbouring O)", "isotope": "25Mg", "quadrupole_coupling_size_MHz": 12.7, "highest_NQR_line_MHz": 3.81}, "Mg4": {"Vzz_1e21_V_per_m2": -1.04, "asymmetry": 0.66, "Vzz_axis": "at right angles to c (towards a neighbouring O)", "isotope": "25Mg", "quadrupole_coupling_size_MHz": 4.99, "highest_NQR_line_MHz": 1.4}, "Mg5": {"Vzz_1e21_V_per_m2": 0.13, "asymmetry": 0.95, "Vzz_axis": "at right angles to c", "isotope": "25Mg", "quadrupole_coupling_size_MHz": 0.627, "highest_NQR_line_MHz": 0.167}, "Mg6": {"Vzz_1e21_V_per_m2": 0.33, "asymmetry": 0.16, "Vzz_axis": "at right angles to c", "isotope": "25Mg", "quadrupole_coupling_size_MHz": 1.57, "highest_NQR_line_MHz": 0.469}, "Mg7": {"Vzz_1e21_V_per_m2": -0.162, "asymmetry": 0.99, "isotope": "25Mg", "quadrupole_coupling_size_MHz": 0.779, "highest_NQR_line_MHz": 0.206}, "Mg8": {"Vzz_1e21_V_per_m2": 0.26, "asymmetry": 0.4, "Vzz_axis": "at 31° to its shortest bond (to O)", "isotope": "25Mg", "quadrupole_coupling_size_MHz": 1.27, "highest_NQR_line_MHz": 0.371}, "Fe": {"Vzz_1e21_V_per_m2": 9.96, "asymmetry": 0.0}, "Sn": {"Vzz_1e21_V_per_m2": 0.38, "asymmetry": 0.0}, "O1": {"Vzz_1e21_V_per_m2": -0.33, "asymmetry": 0.0, "isotope": "17O", "quadrupole_coupling_size_MHz": 0.203, "highest_NQR_line_MHz": 0.061}, "O2": {"Vzz_1e21_V_per_m2": 0.8, "asymmetry": 0.0, "isotope": "17O", "quadrupole_coupling_size_MHz": 0.494, "highest_NQR_line_MHz": 0.148}, "O3": {"Vzz_1e21_V_per_m2": 0.8, "asymmetry": 0.15, "isotope": "17O", "quadrupole_coupling_size_MHz": 0.493, "highest_NQR_line_MHz": 0.147}, "O4": {"Vzz_1e21_V_per_m2": -0.32, "asymmetry": 0.54, "isotope": "17O", "quadrupole_coupling_size_MHz": 0.197, "highest_NQR_line_MHz": 0.056}, "O5": {"Vzz_1e21_V_per_m2": 0.57, "asymmetry": 0.27, "isotope": "17O", "quadrupole_coupling_size_MHz": 0.353, "highest_NQR_line_MHz": 0.104}, "O6": {"Vzz_1e21_V_per_m2": 0.46, "asymmetry": 0.1, "isotope": "17O", "quadrupole_coupling_size_MHz": 0.287, "highest_NQR_line_MHz": 0.086}, "O7": {"Vzz_1e21_V_per_m2": -1.16, "asymmetry": 0.02, "isotope": "17O", "quadrupole_coupling_size_MHz": 0.716, "highest_NQR_line_MHz": 0.215}, "O8": {"Vzz_1e21_V_per_m2": 0.117, "asymmetry": 0.53, "isotope": "17O", "quadrupole_coupling_size_MHz": 0.072, "highest_NQR_line_MHz": 0.021}}}, "ground_state": {"method": "r²SCAN+U", "program": "dft", "energy_above_hull_meV_per_atom": 65, "magnetic_order": "antiferromagnetic"}, "notes_on_the_results": {"notes": ["Where the asymmetry is near 1, Vzz's sign and axis say little.", "The remaining notes are on the crystal's structure and ground state.", "The lowest calculated mixture of competing phases rests on the fitted energy of Fe, with which that metal's compounds are usually off by 0.1 eV for each of its atoms, and seldom by over 0.3. Alloys and other metal-rich compounds of Fe are left out in r²SCAN+U, and one of them might lower the mixture.", "The electrons with a U may settle in several states, and this is the lowest that a search found in this cell."]}, "run_times": {"this_property": ["r²SCAN+U single point with electric field gradients (128 atoms, 3×3×3 k-mesh, spin-polarised): 2.0 min on 16 vCPUs (Intel Xeon)."]}}